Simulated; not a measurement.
{"formula": "LaZn3As3", "space_group": "Pnma", "property": "point defect", "of": {"defect": "Zr on La's site"}, "method": {"name": "DD-RSH-CAM supercell at one k-point, with the atoms held where r²SCAN left them after a search in PBEsol, and corrected for its size", "program": "VASP 6.6.1, with our DFT code for the band gap and the permittivities, and pydefect 0.10.1 for the correction", "known_error": "Seventeen donors' levels were 0.19 eV from measured ones on average, but the six deeper than 0.1 eV were 0.4 off and the worst 1.7."}, "notes": ["VASP then ran DD-RSH-CAM on four of the defect's structures and on the perfect cell, with the atoms held. Those are the states that were stable in r²SCAN or might become so, with any other spin that lay lowest in PBEsol but that neither of the two could hold, and the hybrid hasn't tested any other charge. The valence-band top is the perfect cell's highest level, moved by r²SCAN's step from its k-point to the true top, and the gap of 0.3 eV is DD-RSH-CAM's by our DFT code. DD-RSH-CAM's share of exact exchange falls from 100% at short range to 6% at long range, which is the inverse of the crystal's electronic permittivity, and is half way between at 0.4 Å.", "Only the nearest neighbours are listed, so longer bonds may be left out.", "A shallow level's depth isn't the hybrid's own, since the model takes its mass and permittivity from the study in r²SCAN."], "caution": "Some of these results are doubtful; see the notes after them.", "structure": {"cell": {"a": 12.613, "b": 4.1, "c": 11.563}, "sites": [["La", "4c", 0.1622, 0.25, 0.0602], ["Zn", "4c", 0.0511, 0.25, 0.7655], ["Zn", "4c", 0.2211, 0.25, 0.3485], ["Zn", "4c", 0.4339, 0.25, 0.9643], ["As", "4c", 0.138, 0.25, 0.5664], ["As", "4c", 0.3543, 0.25, 0.7634], ["As", "4c", 0.4139, 0.25, 0.382]], "relaxed_in": "r²SCAN", "starting_structure": "a measured one from the Crystallography Open Database"}, "values": {"host_band_gap_eV": 0.32, "stable_charges": [1, 0], "further_charges_may_be_stable": true, "transition_levels": [{"charges": "+1/0", "above_valence_band_eV": 0.32, "below_conduction_band_eV": 0.0, "kind": "shallow donor"}]}, "ground_state": {"method": "r²SCAN", "program": "our DFT code", "energy_above_hull_meV_per_atom": 0, "magnetic_order": "none"}, "notes_on_the_results": {"notes": ["Those differ slightly, which adds to the error of any difference between the runs, and can by itself fail a check.", "Charges from +1 to −1 were calculated, in a supercell of 84 atoms whose images lie 11.6 Å apart. There, at one mean-value k-point, away from Γ, VASP relaxed ten defect structures with PBEsol, and then, with r²SCAN, the best at each charge that the defect held. A relaxation stops, often at its first step in the second functional, once it is predicted to gain under 4 meV more in the first or 8 meV in the second, and that gain is counted. One that runs out of steps may have up to 50 meV left. The size correction (after Kumagai and Oba) uses a static permittivity of 23 to 32 by axis, from our DFT code's perturbation theory with r²SCAN. That functional gives this crystal a direct gap of only 0.50 eV, so the permittivity is a rough one, from a coarse k-mesh that avoids the points of high symmetry.", "As the Fermi level rises through the gap, the defect's charge goes from +1 to 0. (+1/0) is shallow: no deeper state of its electron was found, and a hydrogen-like model with a calculated band mass of 0.35 free-electron masses binds it by under 0.01 eV. No negative state was found to be stable in the gap (though the crossing (+1/−1) lies only 0.31 eV inside the conduction band).", "Counting from the valence-band top, the study from r²SCAN's energies, in HSE06's gap of 0.4 eV, has (+1/0) at 0.41 eV. That puts (+1/0) 0.03 eV below HSE06's conduction-band bottom.", "At a charge of +1, it has 7 As at 2.88 to 3.25 Å and 4 Zn at 3.21 to 3.55 Å, where La had 7 As at 3.06 to 3.25 Å and 5 Zn at 3.42 to 3.69 Å (of which 1 Zn is now 3.92 Å away).", "Where Zr has a partly filled d or f shell, its levels are less sure, since its structures and spins come from semilocal functionals, and a hybrid too can misplace such a shell. Much of the conduction-band bottom lies on La, whose 4f levels r²SCAN misplaces, so the defect's levels are less sure than usual. At a charge of −1 the extra electrons spread widely from each of the search's usual starting structures that settled in PBEsol, whose conduction band lies too low. So four distorted starting structures were relaxed again at a k-point where that band lies 0.39 eV higher. The lowest structure that kept those electrons localised gave no such state back at the usual k-point, with its atoms held. A DX centre isn't ruled out.", "Another form of this crystal is 3 meV per atom lower, so this one may be unstable to a distortion that this supercell can't hold.", "The remaining notes are on the crystal's structure and ground state.", "In r²SCAN, a gap as narrow as this crystal's is often half the real one, or less."]}, "run_times": {"this_property": ["Our DFT code, r²SCAN DFPT permittivity and Born charges with their ground state (28 atoms, 84 k-points, 336-point k-mesh for the density and further k-points of its own for the field's response): 4.8 min on 16 vCPUs (Intel Xeon).", "Our DFT code, RPA@r²SCAN dielectric matrix at one q-point with its ground state (28 atoms, 2 k-points, 2,495 empty bands, 100 eV screening cutoff): 4.5 min on 16 vCPUs (Intel Xeon).", "Our DFT code, DD-RSH-CAM single point (28 atoms, 24 k-points): 8.4 min on 32 vCPUs (AMD EPYC).", "Our DFT code, DD-RSH-CAM's screened stand-in single point with band energies (28 atoms, 24 k-points, bands at 1 k-point): 5.5 min on 32 vCPUs (Intel Xeon).", "Our DFT code, r²SCAN single point (28 atoms, 20 k-points): 16 s on 4 vCPUs (Intel Xeon 6975P-C).", "Our DFT code, HSE06 single point with band energies (28 atoms, 24 k-points, bands at 1 k-point): 7.1 min on 32 vCPUs (Intel Xeon).", "Our DFT code, r²SCAN single point with band energies (28 atoms, 32 k-points, bands at 4 k-points): 42 s on 4 vCPUs (Intel Xeon).", "Our DFT code, r²SCAN DFPT permittivity and Born charges with their ground state (28 atoms, 12 k-points): 12 min on 16 vCPUs (Intel Xeon).", "Our DFT code, r²SCAN DFPT Γ-point phonons with their ground state (28 atoms, 12 k-points): 39 min on 16 vCPUs (Intel Xeon).", "pydefect, finite-size charge corrections, 19 runs: 2 to 5 s each on 4 vCPUs, summing to 57 s.", "Its runs, timed or not, include those on the perfect crystal, and the semilocal search for the defect's structures."]}}